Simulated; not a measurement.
{"formula": "PtCu3Zn", "space_group": "C2/m", "property": "plasma frequency and Fermi velocity", "method": {"name": "r²SCAN", "program": "The DFT code and BoltzTraP2 26.3.1", "known_error": "In our tests on 28 metals, its plasma frequencies missed the measured ones by 13% in the median and were mostly too high, most of all in the magnets Fe and FeSn, at 1.7 and 2.6 times the measured."}, "notes": ["BoltzTraP2 interpolated the bands from 3162 irreducible k-points. The sums over the Fermi surface are at 300 K, without spin–orbit coupling. The plasma frequency is Drude's, unscreened. All electrons are taken to have one mean free path λ, which isn't calculated. Correlations that make electrons heavier are left out."], "structure": {"cell": {"a": 8.198, "b": 3.723, "c": 8.318, "beta": 90.33}, "sites": [["Pt", "4i", 0.2462, 0, 0.2506], ["Cu", "4i", 0.0539, 0, 0.6415], ["Cu", "4i", 0.1465, 0, 0.9484], ["Cu", "4i", 0.353, 0, 0.5463], ["Zn", "4i", 0.451, 0, 0.8467]], "relaxed_in": "r²SCAN", "starting_structure": "a calculated one from the Alexandria database"}, "values": {"plasma_frequency_eV": 6.68, "rms_fermi_velocity_1e5_m_per_s": 8.4, "resistivity_times_mean_free_path_1e-16_ohm_m2": 9.6, "lowest_plasma_frequency_eV": 6.28, "highest_plasma_frequency_eV": 7.17, "resistivity_times_mean_free_path_along_best_axis_1e-16_ohm_m2": 8.62, "resistivity_times_mean_free_path_along_worst_axis_1e-16_ohm_m2": 10.4}, "ground_state": {"method": "r²SCAN", "program": "dft", "energy_above_hull_meV_per_atom": 61, "magnetic_order": "none"}, "notes_on_the_results": {"notes": ["The plasma frequency is 7.17 eV at 13° from the normal to the bc plane, 6.58 along b and 6.28 at 13° from c, with a root mean square of 6.68. On their own k-mesh, these sums have 0.31 states per eV and atom at the Fermi level.", "The resistivity times λ is 8.62 × 10⁻¹⁶ Ω m² at 12° from the normal to the bc plane, 9.95 along b and 10.4 at 12° from c, with a harmonic mean of 9.60."]}, "run_times": {"this_property": ["r²SCAN single point with band energies, 11 runs (10 atoms, 384 k-points): from 12 s (bands at 320 k-points) to 23 s (bands at 790 k-points) on 16 vCPUs, summing to 3.1 min.", "BoltzTraP2, band interpolation and Boltzmann transport, 4 runs (10 atoms, 6 bands): from 11 s (414 irreducible k-points) to 59 s (3,162 irreducible k-points) on 4 vCPUs (Intel Xeon), summing to 97 s.", "Together these used 56 vCPU-minutes."]}}